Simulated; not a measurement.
{"formula": "BaGd2ZnO5", "space_group": "Pnma", "property": "Bader charges", "method": {"name": "r²SCAN, with Bader's analysis of the density", "program": "our DFT code", "known_error": "In our tests on over 100 crystals, our DFT code's and VASP's mean charges of an element differed by 0.01 e in the median, and by about 0.3 e at most, in perchlorates, where our DFT code's match a calculation with all the electrons."}, "notes": ["A Bader charge is not an oxidation state: in a salt it's usually smaller, and in an alloy it also counts how the atoms share the space.", "Our own script averages the atoms' charges, and gives any maximum of the density on a bond between two like atoms of a non-metal or metalloid to those atoms.", "The remaining notes are on the crystal's structure and ground state.", "The gap in r²SCAN is typically 20 to 30% too narrow, by our tests.", "r²SCAN can choose the wrong magnetic order, or give one to a crystal that really has none."], "caution": "The crystal's structure or ground state is in some doubt; see the notes after the results.", "values": {"mean_charges_e": {"Ba": 1.55, "Gd": 2.1, "Zn": 1.23, "O": -1.4}, "mean_basin_volumes_Å3": {"Ba": 23.3, "Gd": 14.0, "Zn": 9.6, "O": 13.5}}, "structure": {"cell": {"a": 12.468, "b": 5.768, "c": 7.15}, "sites": [["Ba", "4c", 0.0998, 0.25, 0.0764], ["Gd", "4c", 0.2075, 0.25, 0.6189], ["Gd", "4c", 0.4254, 0.25, 0.8987], ["Zn", "4c", 0.3498, 0.25, 0.3087], ["O", "4c", 0.4006, 0.25, 0.5699], ["O", "8d", 0.0654, 0.5049, 0.668], ["O", "8d", 0.2248, 0.0035, 0.3551]], "relaxed_in": "r²SCAN", "starting_structure": "a measured one from the Crystallography Open Database"}, "ground_state": {"method": "r²SCAN", "program": "our DFT code", "energy_above_hull_meV_per_atom": 0, "magnetic_order": "antiferromagnetic", "kind_of_order_is_decided_in_this_method": false}, "notes_on_the_results": {"notes": ["The remaining notes are on the crystal's structure and ground state.", "The magnetic order is undecided, since the lowest states are too close to rank with confidence."]}, "run_times": {"this_property": ["Our DFT code, r²SCAN single point with Bader charges (36 atoms, 80 k-points, spin-polarised): 2.3 min on 16 vCPUs (AMD EPYC)."]}}